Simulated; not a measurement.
{"formula": "MnSeS", "space_group": "C2/m", "property": "magnetocrystalline anisotropy and orbital moments", "method": {"name": "r²SCAN with spin–orbit coupling, in the projected form, by second variation, summed by tetrahedra, without the spins' canting", "program": "dft", "known_error": "On 20 ferromagnetic metals in our tests, given their measured structures and orders, it had the measured easy direction for 16 and the anisotropy constant within a factor of two for 10, but another order can reverse its sign. r²SCAN has no unique form for spins that can tilt. On 60 random magnets with small cells, in the DFT code but with smearing, older PAW data and coarser k-meshes, the spin–orbit part in its multicollinear form, which we trust less, differed from the projected form's by a median of 21%, and had the other sign for 6."}, "notes": ["These values belong to the calculated collinear order, which may well not be the real one, and another order would have others.", "The anisotropy field is 2K/M, the magnetic hardness is √(K/μ₀M²), and the bound on the energy product is for a coercivity as large as that field.", "The anisotropy is for 0 K, and includes the dipolar energy. We haven't tested the orbital moments against measurements.", "An element's sites are numbered as they come in the structure.", "The remaining notes are on the crystal's structure and ground state.", "Without a U, r²SCAN+rVV10 can turn an insulating sulfide or selenide with moments into a metal, as r²SCAN did GaV₄S₈ in our tests, though most such metals had no gap in HSE06 either.", "r²SCAN+rVV10 can give a metal moments that are too large, or that the real one lacks, and can choose the wrong order.", "r²SCAN's large moments on Mn made several metals' volumes over 5% too large in our tests."], "caution": "The crystal's structure or ground state is in some doubt; see the notes after the results.", "structure": {"cell": {"a": 11.991, "b": 3.432, "c": 5.965, "beta": 98.38}, "sites": [["Mn", "2a", 0, 0, 0], ["Mn", "2d", 0, 0.5, 0.5], ["Se", "4i", 0.1235, 0, 0.3704], ["S", "4i", 0.3943, 0, 0.138]], "relaxed_in": "r²SCAN+rVV10", "starting_structure": "a calculated one from the Alexandria database"}, "values": {"anisotropy_constant_MJ_per_m3": 0.23, "anisotropy_energy_meV_per_magnetic_atom": 0.087, "easy_axis": "[0.38 0 1]", "hard_axis": "b", "direction_is_clear_of_the_k_point_error": true, "anisotropy_field_T": 1.0, "magnetic_hardness_parameter": 0.93, "bound_on_the_energy_product_kJ_per_m3": 66, "spin_magnetisation_T": 0.58, "orbital_moments_μB": {"spins along [0.38 0 1]": {"Mn1": 0.0, "Mn2": 0.034, "Se": 0.013}, "spins along [−0.71 0 1]": {"Mn1": 0.019, "Mn2": 0.014, "Se": 0.013}}}, "ground_state": {"method": "r²SCAN+rVV10", "program": "dft", "energy_above_hull_meV_per_atom": 10, "magnetic_order": "ferromagnetic", "kind_of_order_is_decided_in_this_method": false}, "notes_on_the_results": {"notes": ["Spin–orbit coupling is added to the collinear state by second variation. In r²SCAN the spin moments within atomic spheres are Mn1 3.10, Mn2 3.07, Se −0.13, S −0.10 μB.", "The easiest direction is [0.38 0 1]. Spins along [−0.71 0 1] cost 0.087 meV per magnetic atom more, and along b, the hardest, 0.159. The barrier between the first two is K = 0.231 MJ/m³, to within about 0.026 from the k-points and how they are summed.", "In meV per magnetic atom, the energy along [−0.71 0 1] less that along [0.38 0 1] is made of +0.091 from spin–orbit coupling in second variation with smearing, −0.012 from removing the smearing and +0.009 from the dipolar fields between the atoms (without a sample's shape). Half the change in each element's spin–orbit energy is Mn +0.018, Se +0.096, S −0.022. That splits what two elements cause together equally between them, and would add up to the first part if second order were exact.", "Orbital moments are means over a site's atoms, projected on orthogonalised (Löwdin) atomic orbitals, in second variation, and positive where parallel to the atom's spin.", "The dipolar part is summed over the spin density of the run without spin–orbit coupling. It leaves out each atom's field on itself, taking an atom to be all the points that lie nearest to it. With touching spheres as the atoms, it would be +0.008 meV per magnetic atom, in place of +0.009.", "In its projected form, r²SCAN sees the spin density only along the direction that is being tested, so a tilt of the spins away from that direction has no exchange field. Symmetry lets the spins cant when they lie along some of these directions. The projected form leaves out the energy of that canting, which can exceed the whole anisotropy, and reverse its sign.", "The finest k-mesh has 3,072 points. The directions' energies are summed on it by tetrahedra, which have no smearing but converge more slowly with the k-mesh. The density, the spin and orbital moments and the elements' shares have a Gaussian smearing of 0.1 eV. The PAW data and the cutoff, of 528 eV, are the defaults of the DFT code.", "The remaining notes are on the crystal's structure and ground state.", "The magnetic order is undecided, since the lowest states are too close to rank with confidence."]}, "run_times": {"this_property": ["r²SCAN single point (6 atoms, 384 k-points, spin-polarised): 27 s on 4 vCPUs (Intel Xeon).", "NumPy and SciPy, dipolar sum over the spin density: 3 s on 4 vCPUs (Intel Xeon).", "r²SCAN single point with force-theorem magnetic anisotropy, continued from the converged state (6 atoms, 384 k-points, 3,072-point k-mesh for the non-self-consistent bands, spin-polarised): 3.6 min on 4 vCPUs (Intel Xeon).", "Together these used 16 vCPU-minutes."]}}